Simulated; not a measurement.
{"formula": "Ti3Fe2Be", "space_group": "P4/mmm", "property": "optical response and colour of a metal", "method": {"name": "r²SCAN", "program": "dft", "known_error": "In our tests on 21 metals, its reflectance near 633 nm missed the measured one by 4 percentage points in the median, but by 19 to 28 in copper, TiN and AuAl₂, and in an earlier test by 38 in VN."}, "notes": ["The spectrum is that of independent particles, without local fields or spin–orbit coupling. The free electrons' damping isn't calculated, but taken as 0.1 eV. The transitions between bands are smeared by 0.1 eV, and their lifetimes, which would smooth peaks and dips, are left out.", "A reflectance is a flat surface's at normal incidence, and the colour is that of its mirror reflection in daylight. They and ε are means over polarisations. The film is free-standing and has that mean ε, and the sunlight is AM1.5G. The sphere is far smaller than the wavelength, and a value for a range is a mean over photon energy.", "The lowest plasmon is taken as the first energy at which ε₁ rises through zero with an ε₂ under 2, or under 5 if that zero is sharp. The strongest peak of energy loss can lie far higher. Over 8 eV ε₁ often grazes zero, so the plasmon can be many eV wide, and another zero could have counted. Its energy hasn't been tested against measurement.", "The remaining notes are on the crystal's structure and ground state.", "r²SCAN puts the magnetic metals Cr, Fe and Co too low in energy beside many of their compounds, so one that has been made can seem unstable, most of all where that element is among its competing phases."], "values": {"unscreened_plasma_energy_of_free_electrons_eV": 2.09, "polarisation_of_plasmon_and_onset": "none, as they are those of the mean ε", "lowest_plasmon_eV": 16.64, "interband_onset_eV": null, "reflectance_percent": {"450 nm": 56, "550 nm": 57, "633 nm": 59, "650 nm": 59}, "permittivity_at_633_nm": {"ε1": 12, "ε2": 36}, "interband_ε2": {"0.5 eV": 40, "0.75 eV": 33, "1 eV": 25, "1.25 eV": 24, "1.5 eV": 29, "2 eV": 34, "3 eV": 30, "5 eV": 8.9}, "colour_CIELAB": {"L*": 80, "a*": 0, "b*": 1, "C*": 1}, "sunlight_absorbed_by_an_opaque_piece_percent": 43, "daylight_through_a_10_nm_film_percent": 13, "width_of_hyperbolic_range_eV": 0.0, "absorption_of_a_small_sphere_in_water_um2_per_um3": {"400 to 700 nm": 7.7, "700 to 1350 nm": 2.7}, "mean_interband_ε2_from_800_to_2500_nm": 29}, "structure": {"cell": {"a": 2.944, "c": 8.749}, "sites": [["Ti", "1a", 0, 0, 0], ["Ti", "2g", 0, 0, 0.3341], ["Fe", "2h", 0.5, 0.5, 0.1689], ["Be", "1d", 0.5, 0.5, 0.5]], "relaxed_in": "r²SCAN", "starting_structure": "a calculated one from the Alexandria database"}, "ground_state": {"method": "r²SCAN", "program": "dft", "energy_above_hull_meV_per_atom": 6, "magnetic_order": "none"}, "notes_on_the_results": {"notes": ["The mean ε₁ first rises through zero at 0.29 eV, but with an ε₂ of 72 that is too damped to count as a plasmon. The lowest zero that is sharp, or has little loss, is the plasmon at 16.64 eV.", "Up to 8 eV, the mean ε₂ of the transitions between bands has a local peak of 37 at 1.9 eV. It is already over 1 at 0.3 eV, the lowest energy that is looked at, so no onset is given. A clear window, in which it stays under 1 just above the plasmon, is looked for only where the plasmon lies under 5 eV.", "At 633 nm, depending on the polarisation, it reflects 61% across c and 55% along c, a contrast of 6 points.", "The absorption of a small sphere of it in water has no strong, clear peak between 0.5 and 5 eV, but rises to 46 μm² per μm³ by 5 eV. The sphere's plasmon needs ε₁ near −3.5 and a small ε₂.", "From 3.03 eV to 3.16 eV, ε₁ is negative for one polarisation and positive for another. But to count as hyperbolic it has to be larger in size than ε₂ in both, and no such range is 0.05 eV wide. Within that stretch it comes nearest at 3.06 eV, where ε is 1.4 + 27i across c and −2.3 + 36i along c."]}, "run_times": {"this_property": ["r²SCAN single point with independent-particle optics (6 atoms, 768 k-points, 192-point k-mesh for the optics, 86 bands, k·p interpolation between the k-points): 51 s on 4 vCPUs (Intel Xeon)."]}}